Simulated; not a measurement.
{"formula": "La5In2Si", "space_group": "Pbam", "property": "plasma frequency and Fermi velocity", "method": {"name": "r²SCAN", "program": "The DFT code and BoltzTraP2 26.3.1", "known_error": "In our tests on 28 metals, its plasma frequencies missed the measured ones by 13% in the median and were mostly too high, most of all in the magnets Fe and FeSn, at 1.7 and 2.6 times the measured."}, "notes": ["BoltzTraP2 interpolated the bands from 504 irreducible k-points. The sums over the Fermi surface are at 300 K, without spin–orbit coupling. The plasma frequency is Drude's, unscreened. All electrons are taken to have one mean free path λ, which isn't calculated. Correlations that make electrons heavier are left out."], "values": {"plasma_frequency_eV": 1.93, "rms_fermi_velocity_1e5_m_per_s": 2.35, "resistivity_times_mean_free_path_1e-16_ohm_m2": 33.5, "lowest_plasma_frequency_eV": 1.49, "highest_plasma_frequency_eV": 2.54, "resistivity_times_mean_free_path_along_best_axis_1e-16_ohm_m2": 19.3, "resistivity_times_mean_free_path_along_worst_axis_1e-16_ohm_m2": 55.3}, "structure": {"cell": {"a": 6.98, "b": 13.475, "c": 5.364}, "sites": [["La", "2a", 0, 0, 0], ["La", "4g", 0.1422, 0.2846, 0], ["La", "4h", 0.1459, 0.5851, 0.5], ["In", "4h", 0.1028, 0.8444, 0.5], ["Si", "2c", 0, 0.5, 0]], "relaxed_in": "r²SCAN", "starting_structure": "a calculated one from the Alexandria database"}, "ground_state": {"method": "r²SCAN", "program": "dft", "energy_above_hull_meV_per_atom": 31, "magnetic_order": "none"}, "notes_on_the_results": {"notes": ["The plasma frequency is 2.54 eV along c, 1.60 along b and 1.49 along a, with a root mean square of 1.93. On their own k-mesh, these sums have 0.82 states per eV and atom at the Fermi level.", "The resistivity times λ is 19.3 × 10⁻¹⁶ Ω m² along c, 50.7 along b and 55.3 along a, with a harmonic mean of 33.5."]}, "run_times": {"this_property": ["r²SCAN single point with band energies, 7 runs (16 atoms, 80 k-points): from 16 s (bands at 40 k-points) to 68 s (bands at 320 k-points) on 16 vCPUs (AMD EPYC), summing to 5.0 min.", "BoltzTraP2, band interpolation and Boltzmann transport, 4 runs (16 atoms, 10 bands): from 3 s (40 irreducible k-points) to 4 s (504 irreducible k-points) on 4 vCPUs (AMD EPYC), summing to 13 s.", "Together these used 82 vCPU-minutes."]}}